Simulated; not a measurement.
{"formula": "WMo3Se8", "space_group": "P-6m2", "property": "Bader charges", "method": {"name": "r²SCAN+rVV10, with Bader's analysis of the density", "program": "our DFT code", "known_error": "In our tests on over 100 crystals, our DFT code's and VASP's mean charges of an element differed by 0.01 e in the median, and by about 0.3 e at most, in perchlorates, where our DFT code's match a calculation with all the electrons."}, "notes": ["Sites are numbered by element in the order of the structure's list, and are given only where an element's atoms differ by 0.05 e or more.", "A Bader charge is not an oxidation state: in a salt it's usually smaller, and in an alloy it also counts how the atoms share the space.", "Our own script averages the atoms' charges, and gives any maximum of the density on a bond between two like atoms of a non-metal or metalloid to those atoms.", "The values leave out spin–orbit coupling."], "caution": "The crystal's structure or ground state is in some doubt; see the notes after the results.", "structure": {"cell": {"a": 3.304, "c": 26.215}, "sites": [["W", "1a", 0, 0, 0], ["Mo", "1b", 0, 0, 0.5], ["Mo", "2h", "1/3", "2/3", 0.2502], ["Se", "2g", 0, 0, 0.187], ["Se", "2g", 0, 0, 0.3135], ["Se", "2h", "1/3", "2/3", 0.0635], ["Se", "2h", "1/3", "2/3", 0.4368]], "relaxed_in": "r²SCAN+rVV10", "starting_structure": "an ordered model of a disordered alloy, made by putting other elements into a structure from the Materials Project or the Crystallography Open Database and relaxing it with the learned potential PET-OMat"}, "values": {"mean_charges_e": {"W": 1.17, "Mo": 1.06, "Se": -0.54}, "charges_of_unlike_sites_e": {"Se1": -0.53, "Se2": -0.53, "Se3": -0.59, "Se4": -0.53}, "mean_basin_volumes_Å3": {"W": 14.2, "Mo": 13.8, "Se": 24.0}}, "ground_state": {"method": "r²SCAN+rVV10", "program": "our DFT code", "energy_above_hull_meV_per_atom": 0, "magnetic_order": "none"}, "notes_on_the_results": {"notes": ["The remaining notes are on the crystal's structure and ground state.", "At its size, the gap in r²SCAN+rVV10 is typically 20 to 40% too narrow, by our tests, and can be under half the real one."]}, "run_times": {"this_property": ["Our DFT code, r²SCAN+rVV10 single point with Bader charges (12 atoms, 242 k-points): 54 s on 4 vCPUs (AMD EPYC)."]}}